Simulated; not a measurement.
{"formula": "La3Rh2Pd2Ge4", "space_group": "Immm", "property": "orbital make-up of the electronic states", "method": {"name": "r²SCAN, with Löwdin's projections of the states", "program": "our DFT code", "known_error": "In our tests on 61 crystals, our DFT code and VASP agreed within 0.05 eV on a centre and 1 point on a share nine times in ten, but another choice of orbitals often changes a share by 10 to 60% of itself, and typically moves a centre by 0.1 eV, or by 0.3 for an early metal's d and 0.7 for a metal's p."}, "notes": ["Our DFT code projects the states on free atoms' orbitals, made orthogonal by Löwdin's method, and our own script averages over energy, so counts and shares are approximate.", "A shell's centre is the mean energy of the middle 80% of its filled states, over all its element's atoms, and its marks are the means around their 10% and 90% points. Its count includes its share of the bonds, so a formally empty shell has one too.", "Energies are from the Fermi level, and states are counted down to −12 eV, or −17 for La 5d, Ge 4s and Ge 4p. A shell may have gaps between its marks, so its centre is a mean and needn't be a level. Weight in a distant band can pull a mark far out, and the centre too.", "Densities of states are of both spins, and are converged to about 5%, except beside narrow peaks and in dips. Those at the Fermi level are averaged over about 0.1 eV, so beside a steep edge they take in its tail.", "The rest of the states lies in shells that aren't named, such as most elements' outer s, or in no orbital, as between the atoms. Most metals' empty p shells aren't projected on, so their neighbours' counts and shares take in part of that weight.", "The d shell of La is wide enough to take in part of the neighbours' states, so its weight in the filled states and at the Fermi level can be too high.", "The f shell of La is empty in the free atom, so its count is mixed in from other states, and its weight in the filled states and at the Fermi level depends much on the projection."], "caution": "The crystal's structure or ground state is in some doubt; see the notes after the results.", "structure": {"cell": {"a": 4.239, "b": 4.312, "c": 25.237}, "sites": [["La", "2a", 0, 0, 0], ["La", "4j", 0.5, 0, 0.3557], ["Rh", "4j", 0.5, 0, 0.0986], ["Pd", "4i", 0, 0, 0.2489], ["Ge", "4i", 0, 0, 0.4503], ["Ge", "4j", 0.5, 0, 0.1958]], "relaxed_in": "r²SCAN", "starting_structure": "a calculated one from the Open Quantum Materials Database"}, "values": {"filled_shells": {"La 5d": {"electrons_per_atom": 2.0, "centre_eV": -2.46, "lower_mark_eV": -7.3, "upper_mark_eV": -0.4}, "La 4f": {"electrons_per_atom": 0.2, "centre_eV": -1.69, "lower_mark_eV": -4.5, "upper_mark_eV": -0.2}, "Rh 4d": {"electrons_per_atom": 8.4, "centre_eV": -2.37, "lower_mark_eV": -3.8, "upper_mark_eV": -1.0}, "Pd 4d": {"electrons_per_atom": 9.2, "centre_eV": -3.54, "lower_mark_eV": -4.9, "upper_mark_eV": -1.9}, "Ge 4s": {"electrons_per_atom": 1.4, "centre_eV": -8.9, "lower_mark_eV": -9.9, "upper_mark_eV": -4.4}, "Ge 4p": {"electrons_per_atom": 2.8, "centre_eV": -2.89, "lower_mark_eV": -5.2, "upper_mark_eV": -0.5}}, "states_at_the_fermi_level_per_eV_per_atom": 0.6, "mean_states_per_eV_per_atom_in_ranges_from_the_fermi_level": {"−1.5 to 0 eV": 0.64, "−0.3 to 0 eV": 0.56, "0 to 0.3 eV": 0.72, "0 to 1.5 eV": 0.53}, "shares_at_the_fermi_level_percent": {"Ge 4p": 34, "La 5d": 27, "Rh 4d": 16, "Pd 4d": 10, "La 4f": 4, "Ge 4s": 2, "the rest": 7}, "states_at_the_fermi_level_per_eV_per_atom_of_its_element": {"La 5d": 0.59, "La 4f": 0.093, "Rh 4d": 0.53, "Pd 4d": 0.34, "Ge 4s": 0.028, "Ge 4p": 0.56}}, "ground_state": {"method": "r²SCAN", "program": "our DFT code", "energy_above_hull_meV_per_atom": 76, "magnetic_order": "none"}, "notes_on_the_results": {"notes": ["Within 1.5 eV of the Fermi level the density of states, per eV and atom and averaged over about 0.1 eV, is highest (0.83) at −0.55 eV. Within 1.5 eV of the Fermi level it is lowest (0.33) at +1.35 eV.", "The remaining notes are on the crystal's structure and ground state.", "The crystal lies 76 meV per atom above another structure of this formula, one from OQMD in space group Immm too but with its atoms arranged differently."]}, "run_times": {"this_property": ["Our DFT code, r²SCAN single point with density of states (11 atoms, 9×9×9 k-mesh, 16×16×16 k-mesh for the density of states): 98 s on 16 vCPUs (Intel Xeon)."]}}